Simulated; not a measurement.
{"formula": "CaFeCoSi2", "space_group": "I-4m2", "property": "magnetocrystalline anisotropy and orbital moments", "method": {"name": "r²SCAN with spin–orbit coupling, in the projected form, by second variation, summed by tetrahedra", "program": "dft", "known_error": "On 20 ferromagnetic metals in our tests, given their measured structures and orders, it had the measured easy direction for 16 and the anisotropy constant within a factor of two for 10, but another order can reverse its sign. r²SCAN has no unique form for spins that can tilt. On 60 random magnets with small cells, in the DFT code but with smearing, older PAW data and coarser k-meshes, the spin–orbit part in its multicollinear form, which we trust less, differed from the projected form's by a median of 21%, and had the other sign for 6. In the projected form, second variation came within 10% of self-consistent runs for 56 of the 58 of those that had both."}, "notes": ["In the calculated order, spins are opposed in half of the Fe–Fe pairs at 3.92 Å and in all at 5.55 Å. The real crystal's pattern can be another.", "The anisotropy is for 0 K, and includes the dipolar energy. We haven't tested the orbital moments against measurements.", "The remaining notes are on the crystal's structure and ground state.", "r²SCAN puts the magnetic metals Cr, Fe and Co too low in energy beside many of their compounds, so one that has been made can seem unstable, most of all where that element is among its competing phases.", "r²SCAN can give a metal moments that are too large, or that the real one lacks, and can choose the wrong order."], "caution": "The crystal's structure or ground state is in some doubt; see the notes after the results.", "structure": {"cell": {"a": 3.921, "c": 9.856}, "sites": [["Ca", "2a", 0, 0, 0], ["Fe", "2c", 0, 0.5, 0.25], ["Co", "2d", 0, 0.5, 0.75], ["Si", "4e", 0, 0, 0.3662]], "relaxed_in": "r²SCAN", "starting_structure": "a calculated one from the Alexandria database"}, "values": {"anisotropy_constant_MJ_per_m3": 0.27, "anisotropy_energy_meV_per_magnetic_atom": 0.13, "easy_axis": "b", "hard_axis": "[0.17 0 1]", "direction_is_clear_of_the_k_point_error": true, "orbital_moments_μB": {"spins along b": {"Fe": 0.064, "Co": 0.008}, "spins along [1 0 −0.03]": {"Fe": 0.056, "Co": 0.004}}}, "ground_state": {"method": "r²SCAN", "program": "dft", "energy_above_hull_meV_per_atom": 54, "magnetic_order": "antiferromagnetic", "kind_of_order_is_decided_in_this_method": false}, "notes_on_the_results": {"notes": ["Spin–orbit coupling is added to the collinear state by second variation. In r²SCAN the spin moments within atomic spheres are Fe ±1.57; Co ±0.11; Si ±0.04 and 0.00 μB.", "The easiest direction is b. Spins along [1 0 −0.03] cost 0.129 meV per magnetic atom more, and along [0.17 0 1], the hardest, 0.274. The barrier between the first two is K = 0.272 MJ/m³, to within about 0.012 from the k-points and how they are summed. The order has less symmetry than the crystal, and this is for the domain whose spins are reversed by the shortest step along a and kept by that along b.", "In meV per magnetic atom, the energy along [1 0 −0.03] less that along b is made of +0.111 from spin–orbit coupling in second variation with smearing, +0.008 from removing the smearing and +0.010 from the dipolar fields between the atoms (without a sample's shape). Half the change in each element's spin–orbit energy is Ca +0.000, Fe +0.086, Co +0.032, Si −0.005. That splits what two elements cause together equally between them, and would add up to the first part if second order were exact.", "Orbital moments are means over a site's atoms, projected on orthogonalised (Löwdin) atomic orbitals, in second variation, and positive where parallel to the atom's spin.", "The dipolar part is summed over the spin density of the run without spin–orbit coupling. It leaves out each atom's field on itself, taking an atom to be all the points that lie nearest to it.", "In its projected form, r²SCAN sees the spin density only along the direction that is being tested, so a tilt of the spins away from that direction has no exchange field.", "The finest k-mesh has 2,304 points. The directions' energies are summed on it by tetrahedra, which have no smearing but converge more slowly with the k-mesh. The density, the spin and orbital moments and the elements' shares have a Gaussian smearing of 0.1 eV. The PAW data and the cutoff, of 561 eV, are the defaults of the DFT code.", "The remaining notes are on the crystal's structure and ground state.", "The magnetic order is undecided, since the lowest states are too close to rank with confidence.", "In its magnetic order, a distortion strains the crystal by up to 0.3%, which is averaged out in the structure that is given."]}, "run_times": {"this_property": ["r²SCAN single point (10 atoms, 288 k-points, spin-polarised): 27 s on 8 vCPUs (Intel Xeon).", "NumPy and SciPy, dipolar sum over the spin density: 3 s on 8 vCPUs (Intel Xeon).", "r²SCAN single point with force-theorem magnetic anisotropy, continued from the converged state (10 atoms, 288 k-points, 2,304-point k-mesh for the non-self-consistent bands, spin-polarised): 5.9 min on 8 vCPUs (Intel Xeon).", "Together these used 51 vCPU-minutes."]}}